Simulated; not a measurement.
{"formula": "Ag2SnSb", "space_group": "C2/m", "property": "optical response and colour of a metal", "method": {"name": "r²SCAN", "program": "dft", "known_error": "In our tests on 21 metals, its reflectance near 633 nm missed the measured one by 4 percentage points in the median, but by 19 to 28 in copper, TiN and AuAl₂, and in an earlier test by 38 in VN."}, "notes": ["The spectrum is that of independent particles, without local fields or spin–orbit coupling. The free electrons' damping isn't calculated, but taken as 0.1 eV. The transitions between bands are smeared by 0.1 eV, and their lifetimes, which would smooth peaks and dips, are left out.", "A reflectance is a flat surface's at normal incidence, and the colour is that of its mirror reflection in daylight. They and ε are means over polarisations. The film is free-standing and has that mean ε, and the sunlight is AM1.5G. The sphere is far smaller than the wavelength, and a value for a range is a mean over photon energy.", "r²SCAN puts the filled d bands of Ag too high, so any transitions from them begin too low, in a true metal by some tenths of an eV.", "The lowest plasmon is taken as the first energy at which ε₁ rises through zero with an ε₂ under 2, or under 5 if that zero is sharp. The strongest peak of energy loss can lie far higher. Over 8 eV ε₁ often grazes zero, so the plasmon can be many eV wide, and another zero could have counted. Its energy hasn't been tested against measurement."], "structure": {"cell": {"a": 17.719, "b": 3.52, "c": 5.922, "beta": 98.48}, "sites": [["Ag", "4i", 0.0102, 0, 0.2534], ["Ag", "4i", 0.2549, 0, 0.6925], ["Sn", "4i", 0.3861, 0, 0.4419], ["Sb", "4i", 0.1397, 0, 0.0094]], "relaxed_in": "r²SCAN", "starting_structure": "a calculated one from the Alexandria database"}, "values": {"unscreened_plasma_energy_of_free_electrons_eV": 5.92, "least_unscreened_plasma_energy_over_polarisations_eV": 4.85, "polarisation_of_plasmon_and_onset": "in the direction in which the crystal conducts best", "lowest_plasmon_eV": 10.79, "interband_onset_eV": null, "reflectance_percent": {"450 nm": 64, "550 nm": 66, "633 nm": 67, "650 nm": 67}, "permittivity_at_633_nm": {"ε1": -13, "ε2": 24}, "interband_ε2": {"0.5 eV": 87, "0.75 eV": 61, "1 eV": 44, "1.25 eV": 35, "1.5 eV": 28, "2 eV": 23, "3 eV": 14, "5 eV": 4.3}, "plasmonic_quality_−ε1/ε2_at_633_nm": 0.54, "colour_CIELAB": {"L*": 85, "a*": 1, "b*": 2, "C*": 2}, "sunlight_absorbed_by_an_opaque_piece_percent": 29, "daylight_through_a_10_nm_film_percent": 20, "width_of_hyperbolic_range_eV": 0.0, "absorption_of_a_small_sphere_in_water_um2_per_um3": {"400 to 700 nm": 12, "700 to 1350 nm": 3.8}, "mean_interband_ε2_from_800_to_2500_nm": 48}, "ground_state": {"method": "r²SCAN", "program": "dft", "energy_above_hull_meV_per_atom": 155, "magnetic_order": "none"}, "notes_on_the_results": {"notes": ["The free electrons' plasma energy is 5.92 eV (7.1 along b, 5.6 nearly perpendicular to the ab plane and 4.9 at 6° from a). The plasmon is given for light polarised in the direction in which the crystal conducts best. With the transitions between bands, the lowest plasmon lies at 10.79 eV, where that polarisation's ε₁ rises through zero and ε₂, with the free electrons' part, is 1.0.", "For light polarised in the direction in which the crystal conducts best, the ε₂ of the transitions between bands is already over 1 at 0.3 eV, the lowest energy that is looked at, so no onset is given. A clear window, in which it stays under 1 just above the plasmon, is looked for only where the plasmon lies under 5 eV.", "At 633 nm, by axis, ε is −21 + 24i along b, −16 + 33i at 8° from c and −2.7 + 17i nearly perpendicular to the bc plane. Depending on the polarisation, the reflectance runs from 54 to 76%, a contrast of 21 points by the unrounded values.", "The absorption of a small sphere of it in water has no strong, clear peak between 0.5 and 5 eV, but rises to 129 μm² per μm³ by 5 eV. The sphere's plasmon needs ε₁ near −3.5 and a small ε₂.", "From 2.40 eV to 2.87 eV, ε₁ is negative for one polarisation and positive for another. But to count as hyperbolic it has to be larger in size than ε₂ in both, and no such range is 0.05 eV wide. Within that stretch it comes nearest at 2.64 eV, where ε is −15 + 13i along b and 2.1 + 15i perpendicular to the bc plane.", "The remaining notes are on the crystal's structure and ground state.", "The crystal's relaxation began in space group P-1 with 8 atoms in the primitive cell, and ended within 0.03 Å of the higher symmetry of space group C2/m."]}, "run_times": {"this_property": ["r²SCAN single point with independent-particle optics (8 atoms, 336 k-points, 168-point k-mesh for the optics, 122 bands, k·p interpolation between the k-points): 80 s on 16 vCPUs (Intel Xeon)."]}}